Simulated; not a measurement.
{"formula": "Np2Zr2O5Se2", "space_group": "I4/mmm", "property": "effective masses", "method": {"name": "r²SCAN without spin–orbit coupling or phonons, as the bare bands' conductivity masses, averaged over each edge's carriers at 300 K", "program": "The DFT code and BoltzTraP2 26.3.1"}, "notes": ["A carrier's mass is the harmonic mean over directions.", "The distance to the next band is the least at one k-point, among the states within 0.1 eV of the edge.", "The masses are averaged over magnetic domains.", "A density-of-states mass is that of one band with both spins which would hold as many carriers.", "The moments are held in their order, which a real crystal may have lost at 300 K. Another order, even of nearly the same energy, can halve or double a heavy mass.", "Values are capped at 50 mₑ. A heavier mass is only rough, and the interpolation's noise can make it far too light.", "In reality an actinide's 5f bands are much changed by spin–orbit coupling and by correlation, which are left out, so the figures for any edge that is made of them are only a rough guide.", "Coordinates of k are in the reciprocal axes of the conventional cell.", "The remaining notes are on the crystal's structure and ground state.", "A partly filled 5f shell has several states in r²SCAN, and a calculation can end in one that is up to 0.1 eV per atom above the lowest, with another gap and another ranking of the magnetic orders.", "The ground state's moments on neptunium are the spins alone, without the orbital moments that spin–orbit coupling brings. The real moments on neptunium, and their order, may be quite different, or they may vanish.", "r²SCAN puts the filled 5f levels of neptunium too high and the empty ones too low, so the real gap may be much wider than r²SCAN's, as it was by 1.5 to 2 eV in our tests of three dioxides.", "With spin–orbit coupling a gap in r²SCAN is usually too narrow, so it needn't be nearer the real one than the gap without.", "r²SCAN can choose the wrong magnetic order, or give one to a crystal that really has none."], "caution": "Some of these results are doubtful; see the notes after them.", "values": {"electron_mass_mₑ": 0.87, "electron_masses_by_direction_mₑ": {"in the ab plane": 0.58, "along c": "over 50"}, "electron_density_of_states_mass_mₑ": 1.4, "effective_density_of_conduction_states_at_300_K_per_cm3": 4.2e+19, "conduction_bottom_at": "near k = (0.08, 0, 0.13)", "distance_to_the_next_conduction_band_of_its_spin_eV": 0.02, "distance_to_the_conduction_bottom_of_the_other_spin_eV": 0.11, "hole_mass_mₑ": 4.3, "hole_masses_by_direction_mₑ": {"in the ab plane": 2.9, "along c": "over 50"}, "hole_density_of_states_mass_mₑ": 4.1, "effective_density_of_valence_states_at_300_K_per_cm3": 2.1e+20, "valence_top_at": "near k = (0.08, 0, 0.13)", "distance_to_the_next_valence_band_of_its_spin_eV": 0.05, "distance_to_the_valence_top_of_the_other_spin_eV": 1.25}, "structure": {"cell": {"a": 4.039, "c": 24.627}, "sites": [["Np", "4e", 0, 0, 0.334], ["Zr", "4e", 0, 0, 0.0793], ["O", "2a", 0, 0, 0], ["O", "8g", 0, 0.5, 0.1013], ["Se", "4e", 0, 0, 0.2055]], "relaxed_in": "r²SCAN", "starting_structure": "a calculated one from the Alexandria database"}, "ground_state": {"method": "r²SCAN", "program": "dft", "energy_above_hull_meV_per_atom": 21, "magnetic_order": "ferromagnetic", "kind_of_order_is_decided_in_this_method": false}, "notes_on_the_results": {"notes": ["Electrons, whose edge lies at a point near k = (0.08, 0, 0.13): 0.58 mₑ in the ab plane and 120 along c, with a harmonic mean of 0.87. Their density-of-states mass, that of one band with both spins which would hold as many carriers as all their valleys do, is 1.41 mₑ. At the edge's own wavevector, the next band of its spin lies 0.16 eV higher. Among the states within 0.1 eV of the edge, that vertical distance falls to about 0.02 eV. The other spin's edge lies about 0.11 eV higher.", "Holes, whose edge lies at a point near k = (0.08, 0, 0.13): 2.87 mₑ in the ab plane and 3100 along c, with a harmonic mean of 4.31. Their density-of-states mass, that of one band with both spins which would hold as many carriers as all their valleys do, is 4.08 mₑ. At the edge's own wavevector, the next band of its spin lies 0.10 eV lower. Among the states within 0.1 eV of the edge, that vertical distance falls to about 0.05 eV. The other spin's edge lies about 1.25 eV lower.", "HSE06 puts the conduction bottom at zone-boundary point k = (0, 0, 1), so the electrons' masses may differ from these.", "HSE06 puts the valence top at zone-boundary point k = (0, 0, 1), so the holes' masses may differ from these.", "The gap of these bands, 0.93 eV, is well under HSE06's, 1.56, so their edges may be other states than the real ones, or have other shapes.", "The remaining notes are on the crystal's structure and ground state.", "A distortion to a lower symmetry strains the crystal by up to 0.4% and shifts atoms by up to 0.03 Å, which is averaged out in the structure that is given."], "on_the_method": {"known_error": "We have no test on magnets or on bands as narrow as its holes', whose masses depend strongly on the functional, and whose real carriers often hop as small polarons."}}, "run_times": {"this_property": ["r²SCAN single point with band energies, 7 runs (11 atoms, 200 k-points, spin-polarised): from 41 s (bands at 2 k-points) to 77 s (bands at 251 k-points) on 16 vCPUs (Intel Xeon), summing to 6.9 min.", "BoltzTraP2, band interpolation and Boltzmann transport (11 atoms, 15 bands, 611 irreducible k-points): 45 s on 4 vCPUs (AMD EPYC).", "Together these used 1.9 vCPU-hours."]}}